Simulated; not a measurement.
{"material": "amorphous Ge₂₈In₁₈Se₅₄", "family": "infrared chalcogenide glasses", "design": {"base": "Se", "second": "Ge", "second_percent": 28, "third": "In", "third_percent": 18, "fourth": null, "fourth_percent": 0}, "nominal_atomic_percent": {"Ge": 28.0, "In": 18.0, "Se": 54.0}, "method": "One cell of this glass, which learned potentials quenched from the melt and DFT then relaxed. One cell's values scatter about the glass's. The melts were cooled under a load, which was chosen to bring six trial glasses near their measured densities. So fast a quench leaves more disorder than a real glass has, and the composition may really crystallise or unmix. VASP then calculated the cells in r²SCAN+rVV10 at one k-point, without spin. A cell counts as relaxed if no force is over 0.15 eV/Å. A learned potential proposes how the ions follow a strain or a field, and directions in which it slides are pinned. That can leave one cell's modulus a fifth too high. The moduli are Voigt's averages, an upper bound. Neighbours are counted within 0.4 Å of the sum of their covalent radii but not across four-membered rings, and their means are over the atoms. The mean bond length averages each kind of bond's median. The formation energy is from the elements' crystals and molecules, whose runs had their own cutoff and k-meshes, with no correction. The electrons' responses are plain r²SCAN's. The spectrum is of independent electrons on a finer mesh, with the empty bands raised by HSE06's shift. Tauc's line is fitted where α is 100,000 to 400,000 per cm. The index is at 1550 nm, from that spectrum alone. The index leaves out the defects' absorption, below the Tauc gap or under 0.25 eV in r²SCAN. A nearly gapless cell's index can be a fifth from the others'.", "check_against_measurements": {"summary": "Against measurements on chalcogenide films and glasses, this method's mean error, and its root-mean-square error in a change, were: density 3% low and 4% (32 cases, and 1 with no value); Young's modulus 14% low and 20% (32 cases); index 7% high and 11% (18 cases); dielectric constant κ 4% high and 24% (8 cases, and 2 with no value); Tauc gap 22% low and 29% (27 cases). Over amorphous materials of all sorts, they were 1% high and 2% for 50 bond lengths, and 1% high and 13% for 53 coordination numbers. Between like materials the Tauc gap did no better than predicting no change. There were too few cases to judge dielectric constant κ. No formation energy or thermal conductivity was compared.", "properties": {"density": {"bar": "met", "least_change_taken_as_resolved": "10%"}, "Young's modulus": {"bar": "missed, with an error in a change of 20%, against a bar of 13% and 44% for predicting no change", "least_change_taken_as_resolved": "22%"}, "refractive index": {"bar": "missed, with an error in a change of 11%, against a bar of 3.5% and 22% for predicting no change", "least_change_taken_as_resolved": "13%"}, "mean bond length": {"bar": "missed, with an error in a change of 2.7% among films, against a bar of 2% and 22% for predicting no change", "least_change_taken_as_resolved": "4%"}, "mean coordination number": {"bar": "missed, with an error in a change of 13% (15% among films), against a bar of 10% and 69% for predicting no change", "least_change_taken_as_resolved": "17%"}}, "failed": {"Tauc gap, between like materials": "an error in a change of 29%, against a bar of 9% and 24% for predicting no change"}}, "atoms_in_the_cell": {"Ge": 28, "In": 18, "Se": 54}, "density_g_per_cm3": 5.207, "youngs_modulus_gpa": 35.46, "mean_coordination": 3.26, "mean_bond_length_angstrom": 2.59, "formation_energy_ev_per_atom": -0.319, "static_dielectric_constant": 21.032, "refractive_index": 3.64, "tauc_gap_ev": 0.711, "bulk_modulus_gpa": 26.806, "shear_modulus_gpa": 13.857, "electronic_dielectric_constant": 10.778, "hse06_gap_between_levels_at_gamma_ev": 0.832, "failures": [], "structure_from_the_learned_potential": {"cubic_cell_side_angstrom": 13.837, "positions_angstrom": {"Ge": [[1.076, 10.532, 8.942], [8.013, 12.271, 12.545], [10.499, 13.777, 1.528], [0.063, 9.628, 11.325], [12.364, 2.494, 13.609], [2.768, 11.683, 7.076], [4.334, 11.489, 0.148], [10.934, 5.006, 6.329], [6.037, 3.289, 11.999], [12.532, 12.911, 10.629], [4.96, 4.754, 0.007], [7.672, 3.476, 7.881], [6.302, 4.963, 2.154], [13.191, 7.747, 3.447], [7.546, 6.065, 8.644], [9.55, 3.753, 11.693], [6.733, 8.786, 8.325], [4.738, 4.958, 4.099], [11.884, 10.871, 2.627], [3.818, 10.461, 11.763], [3.573, 2.775, 4.45], [3.514, 6.825, 6.811], [6.258, 10.757, 6.579], [6.066, 10.011, 10.547], [4.784, 1.473, 2.724], [2.105, 7.463, 4.819], [10.757, 9.525, 12.685], [10.782, 5.67, 3.767]], "In": [[3.499, 11.771, 3.539], [2.828, 3.55, 9.838], [9.449, 0.096, 9.268], [2.749, 1.684, 0.886], [13.011, 2.238, 8.047], [1.239, 5.057, 2.15], [7.022, 11.691, 2.524], [0.517, 6.267, 8.538], [13.673, 12.776, 13.2], [4.44, 13.727, 10.057], [7.97, 6.868, 12.986], [3.698, 6.794, 10.909], [8.166, 2.937, 4.44], [11.14, 5.482, 0.879], [2.718, 1.2, 6.379], [9.529, 10.867, 6.203], [11.201, 0.067, 5.41], [11.074, 8.134, 8.843]], "Se": [[7.423, 9.789, 12.522], [13.518, 7.001, 1.191], [13.001, 1.836, 5.547], [5.208, 4.688, 10.03], [12.028, 4.453, 12.288], [10.469, 0.993, 13.234], [0.218, 5.924, 4.762], [2.335, 4.807, 7.263], [13.108, 10.201, 13.651], [10.357, 11.92, 10.689], [7.48, 1.783, 9.61], [8.425, 5.527, 4.076], [12.221, 4.733, 8.459], [8.978, 13.398, 6.759], [7.673, 9.933, 4.625], [6.082, 13.123, 0.232], [2.247, 8.717, 12.351], [6.826, 2.543, 2.065], [5.614, 6.34, 5.891], [9.51, 6.786, 7.146], [9.397, 0.632, 3.531], [11.875, 11.377, 5.152], [13.308, 12.308, 8.424], [3.357, 6.669, 2.927], [12.149, 7.814, 11.26], [9.033, 6.125, 10.674], [11.003, 8.093, 4.175], [12.274, 3.234, 1.955], [11.694, 1.363, 10.091], [5.282, 7.079, 13.124], [9.794, 2.909, 6.738], [13.407, 8.493, 7.619], [2.566, 4.357, 13.76], [3.688, 8.253, 8.682], [2.425, 12.195, 10.896], [5.591, 13.389, 4.032], [1.495, 2.662, 3.174], [4.064, 10.082, 5.659], [3.973, 1.821, 11.761], [4.601, 13.443, 7.451], [4.949, 10.013, 1.947], [6.242, 2.59, 6.153], [2.343, 12.524, 1.103], [1.641, 12.857, 5.173], [0.971, 9.421, 4.001], [9.899, 7.906, 0.63], [8.696, 4.455, 0.109], [1.352, 5.472, 10.906], [1.594, 1.504, 8.788], [12.765, 13.254, 2.065], [9.067, 9.886, 8.601], [9.597, 11.522, 1.408], [6.692, 12.368, 10.288], [0.608, 1.498, 12.92]]}}, "structure_relaxed_by_dft": {"cubic_cell_side_angstrom": 13.869, "positions_angstrom": {"Ge": [[1.062, 10.484, 9.003], [8.014, 12.368, 12.69], [10.446, 13.673, 1.549], [0.124, 9.571, 11.381], [12.221, 2.493, 13.775], [2.663, 11.744, 7.077], [4.324, 11.534, 0.077], [10.942, 4.966, 6.586], [5.952, 3.078, 12.106], [12.525, 12.934, 10.774], [4.987, 4.675, 0.044], [7.58, 3.389, 7.905], [6.459, 4.92, 2.092], [13.317, 7.836, 3.29], [7.477, 6.329, 8.7], [9.662, 4.159, 11.257], [6.922, 8.939, 8.293], [4.86, 4.963, 4.047], [12.129, 10.809, 2.794], [3.826, 10.438, 11.758], [3.59, 2.832, 4.486], [3.63, 6.725, 6.751], [6.346, 11.02, 6.626], [6.093, 10.015, 10.592], [4.771, 1.541, 2.672], [2.31, 7.952, 4.965], [10.756, 9.367, 12.561], [11.271, 5.414, 4.099]], "In": [[3.454, 11.75, 3.537], [2.763, 3.528, 9.861], [9.336, 13.787, 9.398], [2.671, 1.744, 0.854], [12.943, 2.295, 8.237], [1.494, 5.268, 2.266], [6.982, 11.823, 2.504], [0.594, 6.291, 8.53], [13.727, 12.776, 13.303], [4.387, 13.737, 10.093], [7.936, 6.965, 13.028], [3.804, 6.709, 10.894], [8.268, 2.842, 4.43], [11.078, 5.515, 0.669], [2.368, 1.294, 6.341], [9.635, 10.884, 6.071], [11.351, 0.094, 5.576], [11.102, 8.146, 8.82]], "Se": [[7.333, 9.882, 12.684], [13.569, 6.878, 1.097], [13.214, 1.889, 5.705], [5.214, 4.503, 10.098], [12.083, 4.407, 12.291], [10.328, 0.98, 13.373], [0.446, 6.198, 4.719], [2.35, 4.721, 7.303], [13.009, 10.167, 13.599], [10.36, 11.893, 10.968], [7.55, 1.758, 9.814], [8.84, 5.306, 3.881], [12.236, 4.806, 8.7], [9.06, 13.393, 6.827], [7.637, 10.07, 4.597], [5.942, 13.259, 0.183], [2.29, 8.688, 12.405], [6.903, 2.449, 2.017], [5.78, 6.019, 6.002], [9.461, 6.802, 7.139], [9.51, 0.481, 3.64], [12.069, 11.422, 5.315], [13.238, 12.256, 8.581], [3.578, 6.817, 3.071], [12.309, 7.745, 11.225], [9.094, 6.691, 10.662], [11.12, 7.928, 4.102], [12.015, 3.456, 2.065], [11.579, 1.277, 10.198], [5.261, 7.041, 13.169], [9.858, 2.833, 6.851], [13.469, 8.505, 7.593], [2.593, 4.4, 13.818], [3.783, 8.156, 8.694], [2.392, 12.149, 10.886], [5.477, 13.462, 3.984], [1.499, 2.767, 3.155], [4.139, 10.21, 5.74], [3.797, 1.725, 11.863], [4.374, 13.574, 7.462], [4.925, 10.091, 1.923], [6.397, 2.182, 6.088], [2.321, 12.611, 0.971], [1.568, 12.839, 5.09], [0.59, 9.913, 3.173], [9.901, 7.886, 0.694], [8.629, 4.43, 13.552], [1.392, 5.522, 10.939], [1.472, 1.451, 8.921], [12.75, 13.222, 2.054], [9.246, 10.032, 8.537], [9.345, 11.564, 1.208], [6.615, 12.362, 10.285], [0.462, 1.533, 13.028]]}}, "run_times": ["melt and quench on a learned NEP in LAMMPS, and an anneal on PET-MAD-S 1.6, 6 runs (100 atoms): 767 to 1,012 s each on 4 vCPUs (Intel Xeon).", "r²SCAN+rVV10 relaxation in VASP, 5 runs (100 atoms): 651 to 1,509 s each on 16 vCPUs (AMD EPYC, Intel Xeon).", "r²SCAN response to a field in VASP, 3 runs (100 atoms): 1,504 to 3,236 s each on 16 vCPUs (AMD EPYC, Intel Xeon).", "r²SCAN+rVV10 force constants in VASP, 3 runs (100 atoms): 510 to 587 s each on 16 vCPUs (AMD EPYC, Intel Xeon).", "r²SCAN+rVV10 elastic constants in VASP, 5 runs (100 atoms): 813 to 1,467 s each on 16 vCPUs (AMD EPYC).", "HSE06 levels in VASP, 3 runs (100 atoms): 133 to 187 s each on 16 vCPUs (AMD EPYC, Intel Xeon).", "r²SCAN optical spectrum in VASP, 3 runs (100 atoms): 503 to 761 s each on 16 vCPUs (AMD EPYC)."]}